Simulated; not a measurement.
{"step": "Hf(N(CH3)2)3* → Hf(N(CH3)2)2* + N(CH3)2*", "face": "HfSi(210)", "about": "Part of a network of reactions for the thermal atomic layer deposition of HfSi on itself. The slab was cut from the crystal at rev-vdW-DF2's lattice (a = 6.878, b = 3.778, c = 5.234 Å), and is 6.0 Å thick, with its lowest 42% of atoms held and Si outermost. In rev-vdW-DF2 it had the lowest surface energy of 39 endings of 9 low-index faces that aren't polar, each in its smallest cell, at chemical potentials midway between those of the film's equilibria with its two neighbouring solids. In rev-vdW-DF2's tests of this slab with Cl, CO and an adatom, a finer k-mesh than the energies' moved an energy of adsorption by up to 0.004 eV (0.2%), a wider cell (where the site was the same) by 0.009 eV (0.5%), and more held layers by 0.07 eV (4.1%), where the percentages are of those energies' mean size.", "method": "Plane-wave PAW DFT in our DFT code. rev-vdW-DF2 made the structures and vibrations, from starts that learned potentials proposed, and r²SCAN+rVV10, optB88-vdW and RPBE are single points on those structures. optB88-vdW is close kin to rev-vdW-DF2, so their agreement shows little, and RPBE has no dispersion, so it binds large fragments too weakly. A star marks what is adsorbed. Each fragment is alone in its cell on a clean face, where a film that grows is crowded and rough. Energies are electronic, with no zero-point energy unless they say so. The slab is Hf48Si48, with its lowest 40 atoms held, in a cell of 2.14 nm² by 25 Å, with a dipole correction. Its k-mesh is 2×2 shifted for structures and 2×2 shifted for energies, which are extrapolated from a Gaussian smearing of 0.2 eV. Each energy had a search for lower electronic states. rev-vdW-DF2's also tested for a magnet, and the other methods have spin only where it found one. Wavenumbers are with the slab held still, so by the reduced mass the stretch of a bond to one of its atoms is too low, by up to about half where that atom is much the lighter. Reactants and products are each at their lowest found, and apart, from runs that aren't among those timed here. Atoms count as bonded within 1.22 times the sum of their covalent radii plus 0.1 Å, and hollows of different stacking aren't told apart.", "search": "The learned potential PET-MAD began 18 scans and 40 guesses with the bonds half made, and refined the lowest, which it also tried at 24 other places. Another learned potential climbed from 32 copies of the lowest tops. DFT tried 4 of the lowest paths, and a lower one may exist. Moves between sites and conformers are taken to be faster than the step. One calculator jumped between all these structures, which is the likely cause of any warning on its trajectory's energy.", "known_errors": ["Against 15 barriers of small molecules on Ru, Rh, Ir and NiAl, derived from measurements (three are those of functionals that match molecular beams, one of them RPBE), the mean absolute error was 0.41 eV (46% of the mean size) in rev-vdW-DF2, 0.50 (55%) in r²SCAN+rVV10, 0.35 (39%) in optB88-vdW and 0.16 (18%) in RPBE. On average rev-vdW-DF2 put the 7 from the gas 0.56 eV (77%) too low, the 5 splittings on the surface 0.29 eV (31%) too low and the 3 recombinations 0.28 eV (22%) too high. In rev-vdW-DF2, 29 differences between them of over 0.2 eV (0.87 on average) were 58% off, and 86% had the right sign. So rev-vdW-DF2 missed our pass mark (0.2 eV and 25%, with differences under 50% off and 85% right in sign). RPBE met it. Trends between faces are barely tested. No measured case had a halogen, a precursor or a large ligand, or was on Mo or a silicide.", "In all 26 whole reactions that were checked against tabulated enthalpies (of metal halides, carbonyls and RuO₄), all four methods put the way from the gaseous precursor to the film too far uphill, by a mean 1.6 to 1.9 eV a molecule (47% to 57% of the mean size). Their spread doesn't show this error, and how it's shared among the steps is unknown.", "A random 162 steps were searched again on PET-MAD alone, about three times as hard and from another seed. In rev-vdW-DF2 its top was over 0.1 eV lower (about 14% of a typical barrier) in 24, and that much higher in 11. Only 10 of the lower ones were converged saddles that lead to the products, and those were at most 0.5 eV lower.", "As a test of the program alone, VASP made r²SCAN+rVV10 single points on the same structures for 1099 steps of smaller fragments without spin. Its barriers differed from our DFT code's by a mean 0.004 eV (0.6% of their mean size), and by at most 0.03."], "outcome": "The top is a saddle that was converged on DFT's forces, with a negative curvature along its mode. DFT relaxations from its two sides gave the structures before and after it. Those could stop at 0.05 eV/Å, so either may be a shelf and no true minimum.", "top_above_the_reactants_eV": {"rev-vdW-DF2": 1.38, "r²SCAN+rVV10": 1.57, "optB88-vdW": 1.34, "RPBE": 1.11, "range": "0.46 eV, 34% of their mean size (0.23 eV without RPBE)"}, "reaction_energy_eV": {"rev-vdW-DF2": 0.84, "r²SCAN+rVV10": 0.99, "optB88-vdW": 0.89, "RPBE": 0.78, "range": "0.21 eV, 24% of their mean size (0.15 eV without RPBE)", "signs": "agree"}, "rates": {"about": "By transition-state theory, at kT/h over the highest in free energy of the top and the two sides, with no tunnelling, diffusion or count of equivalent paths. Where two fragments meet, a constant is per site, and is to be multiplied by both coverages. The adsorbate's atoms vibrate harmonically on a rigid slab, with imaginary modes and those under 50 cm⁻¹ raised to that, which understates the entropy of what is loosely bound.", "°C": [200, 300, 400], "forward": {"rev-vdW-DF2_zero_point_change_to_the_top_eV": -0.05, "rev-vdW-DF2_prefactor_over_the_top_at_300_°C_per_s": "5.4e+13", "log10_rate_constant_per_s": {"rev-vdW-DF2": [-0.5, 2.0, 3.8], "r²SCAN+rVV10": [-2.6, 0.3, 2.4], "optB88-vdW": [-0.1, 2.4, 4.1], "RPBE": [2.3, 4.4, 5.8], "range": [4.9, 4.1, 3.4], "range_without_RPBE": [2.5, 2.1, 1.7]}}, "backward": {"rev-vdW-DF2_zero_point_change_to_the_top_eV": 0.01, "rev-vdW-DF2_prefactor_over_the_top_at_300_°C_per_s": "5.4e+12", "log10_rate_constant_per_s": {"rev-vdW-DF2": [6.8, 7.8, 8.6], "r²SCAN+rVV10": [6.3, 7.5, 8.3], "optB88-vdW": [7.8, 8.6, 9.3], "RPBE": [9.0, 9.7, 10.1], "range": [2.7, 2.2, 1.8], "range_without_RPBE": [1.5, 1.1, 1.0]}}}, "in_rev-vdW-DF2": {"apart": {"Hf(N(CH3)2)3*": "Hf to 3 Hf and 2 Si; N to 1 Hf (×2)", "Hf(N(CH3)2)2*": "Hf to 4 Hf and 2 Si; N to 1 Hf (×2)", "N(CH3)2*": "N to 1 Hf"}, "along_the_path": {"before": {"eV_against_the_top_on_the_structures_mesh": -0.84, "parting_Hf1–N15_Å": 2.25, "bonded": "Hf to 3 Hf and 1 Si; N to 1 Hf (×2)"}, "top": {"eV_against_the_top_on_the_structures_mesh": 0.0, "parting_Hf1–N15_Å": 3.79, "bonded": "Hf to 2 Hf and 1 Si; N to 1 Hf (×2)"}, "after": {"eV_against_the_top_on_the_structures_mesh": -0.03, "parting_Hf1–N15_Å": 4.31, "bonded": "Hf to 2 Hf and 3 Si; N to 1 Hf (×2)"}}, "at_the_top": {"bonds_to_the_slab_Å": {"Hf1–Si(s)": [2.76], "Hf1–Hf(s)": [2.83, 3.26], "N6–Hf(s)": [2.34], "N15–Hf(s)": [2.07]}, "own_bonds_Å": {"Hf1–N6": 2.16, "C2–N6": 1.48, "N6–C7": 1.48, "C11–N15": 1.46, "N15–C16": 1.46, "Hf1–N24": 2.04, "C20–N24": 1.46, "N24–C25": 1.46}, "bader_charge_e": -0.14, "bader_charges_e": {"Hf1": 1.61, "C2": 0.26, "N6": -1.22, "C7": 0.28, "C11": 0.33, "N15": -1.15, "C16": 0.34, "C20": 0.34, "N24": -1.18, "C25": 0.33}, "work_function_eV": {"clean": 4.4, "with_it": 3.79}, "d_band_centre_of_the_bonded_atoms_when_clean_eV": 1.4, "largest_move_of_a_slab_atom_Å": 0.39, "wavenumbers_cm-1": "25 37 53 65 72 75 78 84 95 105 109 137 162 164 193 196 211 217 226 240 245 251 273 280 303 333 392 477 504 512 872 925 933 1014 1028 1034 1050 1055 1057 1085 1102 1111 1114 1116 1128 1197 1211 1224 1372 1377 1379 1396 1402 1403 1406 1408 1409 1419 1420 1424 1429 1436 1437 1441 1450 1457 2829 2855 2857 2860 2865 2872 2883 2892 2898 2910 2921 2931 2933 2935 2955 2967 3000 3007", "structure_Å": "Hf1 0.00 0.00 1.73; C2 2.41 1.49 2.63; H3 2.84 0.58 2.16; H4 3.14 2.30 2.49; H5 2.30 1.31 3.72; N6 1.11 1.83 2.01; C7 0.48 2.91 2.80; H8 0.31 2.59 3.85; H9 1.12 3.81 2.82; H10 -0.49 3.19 2.36; C11 -4.01 1.03 2.68; H12 -5.03 1.06 3.12; H13 -3.28 1.19 3.51; H14 -3.92 1.88 1.99; N15 -3.78 -0.24 2.01; C16 -3.89 -1.32 2.98; H17 -4.91 -1.36 3.41; H18 -3.18 -1.16 3.82; H19 -3.67 -2.29 2.52; C20 -0.63 -2.74 3.22; H21 0.24 -3.34 3.55; H22 -1.48 -3.00 3.87; H23 -0.90 -3.04 2.19; N24 -0.33 -1.31 3.26; C25 -0.10 -0.86 4.63; H26 -1.00 -1.02 5.26; H27 0.75 -1.39 5.11; H28 0.12 0.22 4.65; Hf(s) -0.18 -0.80 -0.97; Hf(s) 1.04 2.36 -0.27; Si(s) -1.56 1.45 -0.02; Hf(s) -3.51 -0.39 -0.04"}}, "notes": ["Whatever has over nine atoms other than H is in a wider cell than the rest. Each energy is taken against its own cell's clean slab."], "doubts": ["Some of these results are doubtful; see the notes after them."], "notes_on_the_results": {"doubts": ["On a rigid slab the saddle has no imaginary mode, so its lowest one is left out of the rates."]}, "run_times": ["a search for a fragment's poses with the learned potential PET-MAD (124 atoms): 1,094 s on 16 vCPUs (Intel Xeon).", "a search for a step's saddles with the learned potential PET-MAD (124 atoms): 2,353 s on 16 vCPUs (Intel Xeon).", "rev-vdW-DF2 search for a saddle and its ends in our DFT code, with the learned potential PET-MAD choosing the steps, 2 runs (124 atoms): 2,083 to 4,670 s each on 16 vCPUs (AMD EPYC, Intel Xeon).", "rev-vdW-DF2 relaxation of a slab in our DFT code (96 atoms): 89 s on 16 vCPUs (AMD EPYC).", "rev-vdW-DF2 single point on a slab in our DFT code, with a search for lower electronic states, 3 runs (96 to 124 atoms): 130 to 686 s each on 16 vCPUs (AMD EPYC, Intel Xeon).", "r²SCAN+rVV10 single point on a slab in our DFT code, with a search for lower electronic states, 2 runs (96 to 124 atoms): 327 to 1,964 s each on 16 vCPUs (Intel Xeon).", "optB88-vdW single point on a slab in our DFT code, with a search for lower electronic states, 2 runs (96 to 124 atoms): 88 to 138 s each on 16 vCPUs (AMD EPYC, Intel Xeon).", "RPBE single point on a slab in our DFT code, with a search for lower electronic states, 2 runs (96 to 124 atoms): 66 to 223 s each on 16 vCPUs (AMD EPYC, Intel Xeon).", "searches for saddles and their ends with a learned potential, and not DFT (124 atoms): 33 s on one shared H100.", "rev-vdW-DF2 force constants of an adsorbate by finite differences in our DFT code, 5 runs (124 atoms): 1,846 to 5,126 s each on 16 vCPUs (AMD EPYC, Intel Xeon)."]}